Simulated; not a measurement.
{"formula": "C18H12Dy2O14", "space_group": "P-1", "property": "band gap under pressure", "method": {"name": "r²SCAN+rVV10, from cells of slightly less and more volume with the shape and atoms relaxed, at 0 K", "program": "our DFT code", "known_error": "In our tests of r²SCAN on nine mostly stiff crystals without moments, the gap's dE/d ln V was on average 1.0 eV from the measured one and its dE/dP 7 meV per GPa, though a soft crystal's error per GPa can be many times that; none of those tests used our PAW files with 4f in the core."}, "notes": ["The remaining notes are on the crystal's structure and ground state.", "Dy is calculated as trivalent, with its 4f electrons held in the core, so their moment and levels are left out. Its PAW file is pslibrary's, regenerated with an added f projector that was set by agreement with VASP.", "The gap in r²SCAN+rVV10 is usually too narrow, but the 4f levels that are left out, above all Pr's and Tb's, can really lie inside a wide gap, and make the real one narrower still."], "caution": "Some of these results are doubtful; see the notes after them.", "structure": {"cell": {"a": 7.028, "b": 7.487, "c": 10.1, "alpha": 75.06, "beta": 72.07, "gamma": 87.9}, "sites": [["Dy", "2i", 0.1862, 0.2844, 0.487], ["H", "2i", 0.2243, 0.4154, 0.1509], ["H", "2i", 0.1895, 0.8028, 0.0857], ["H", "2i", 0.3384, 0.3924, 0.8994], ["H", "2i", 0.2774, 0.6619, 0.3271], ["H", "2i", 0.4387, 0.8069, 0.8494], ["H", "2i", 0.4922, 0.5869, 0.3286], ["C", "2i", 0.0651, 0.4893, 0.8575], ["C", "2i", 0.126, 0.4508, 0.0851], ["C", "2i", 0.1296, 0.464, 0.7095], ["C", "2i", 0.1905, 0.4395, 0.9436], ["C", "2i", 0.2124, 0.9886, 0.2761], ["C", "2i", 0.3264, 0.8879, 0.0478], ["C", "2i", 0.3602, 0.9971, 0.1322], ["C", "2i", 0.419, 0.9286, 0.5569], ["C", "2i", 0.4655, 0.89, 0.916], ["O", "2i", 0.0354, 0.5326, 0.6205], ["O", "2i", 0.1142, 0.8358, 0.3437], ["O", "2i", 0.1961, 0.1278, 0.3246], ["O", "2i", 0.25, 0.9878, 0.6053], ["O", "2i", 0.2719, 0.3587, 0.675], ["O", "2i", 0.3578, 0.5517, 0.3309], ["O", "2i", 0.4722, 0.7655, 0.5908]], "relaxed_in": "r²SCAN+rVV10", "starting_structure": "a measured one from the Crystallography Open Database"}, "values": {"gap_slope_with_pressure_meV_per_GPa": null, "gap_slope_with_log_volume_eV": null, "least_direct_gap_slope_with_log_volume_eV": null, "hydrostatic_bulk_modulus_GPa": null}, "ground_state": {"method": "r²SCAN+rVV10", "program": "our DFT code", "energy_above_hull_meV_per_atom": 135, "band_gap_eV": 3.23, "magnetic_order_without_4f_moments": "none"}, "notes_on_the_results": {"notes": ["Under pressure the structure rearranges, with atoms moving by up to 0.16 Å, so the numbers that follow may be far off, and don't count as results. With 2% less and more volume (steps of 0.02 in ln V), and the shape and atoms relaxed, the pressure changes by +0.50 and −0.53 GPa, which is a bulk modulus of 25.6 GPa. Each 1% of volume changes a by 0.41%, b by 0.35% and c by 0.23%, and the angles too. The r²SCAN+rVV10 gap changes by +46 meV when squeezed and by −34 meV when stretched. Those make no single slope. The squeezed side alone gives a dE/d ln V of −2.29 eV and the stretched side −1.68, and neither counts as a result. The least direct gap changes by +49 meV when squeezed and by −36 meV when stretched. Those make no single slope. The squeezed side alone gives a dE/d ln V of −2.45 eV and the stretched side −1.81, and neither counts as a result."]}, "run_times": {"this_property": ["Our DFT code, r²SCAN+rVV10 relaxation in a fixed cell, 11 runs (46 atoms, 84 k-points): from 47 s (5 steps) to 3.5 min (7 steps) on 16 vCPUs, summing to 14 min.", "Our DFT code, r²SCAN+rVV10 single point with band energies, 3 runs (46 atoms, 24 k-points, bands at 54 k-points): 12 to 20 s each on 16 vCPUs (AMD EPYC), summing to 49 s.", "Together these used 4.1 vCPU-hours."]}}